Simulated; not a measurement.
{"formula": "Ca3Pa2PuN6", "space_group": "C2/m", "property": "band gap", "method": {"name": "HSE06, without phonons or spin–orbit coupling", "program": "dft", "known_error": "In our tests HSE06 left no gap in two magnets that are measured to have one of about 1 eV or more."}, "notes": ["The calculation keeps the crystal's symmetry, so it could miss a gap that needs orbitals or charges to order, or atoms to pair.", "The remaining notes are on the crystal's structure and ground state.", "Few compounds of Pa have been made, so a missing competing phase is likelier than usual.", "A partly filled 5f shell has several states in r²SCAN, and a calculation can end in one that is up to 0.1 eV per atom above the lowest, with another gap and another ranking of the magnetic orders. In our tests, r²SCAN's volumes for metals with moments on plutonium ran from 6% too small to 10% too large.", "The ground state's moments on plutonium are the spins alone, without the orbital moments that spin–orbit coupling brings. The real moments on plutonium, and their order, may be quite different, and in many such metals they vanish.", "DFT can miss strong correlation in the 5f bands of protactinium and plutonium, so the real states at the Fermi level may be quite different.", "r²SCAN can give a metal moments that are too large, or that the real one lacks, and can choose the wrong order."], "caution": "The crystal's structure or ground state is in some doubt; see the notes after the results.", "values": {"band_gap_eV": 0.0}, "structure": {"cell": {"a": 15.238, "b": 3.549, "c": 7.041, "beta": 102.59}, "sites": [["Ca", "2a", 0, 0, 0], ["Ca", "4i", 0.3346, 0, 0.6662], ["Pa", "4i", 0.3354, 0, 0.1715], ["Pu", "2c", 0, 0, 0.5], ["N", "4i", 0.1659, 0, 0.609], ["N", "4i", 0.1764, 0, 0.0624], ["N", "4i", 0.4871, 0, 0.2486]], "relaxed_in": "r²SCAN", "starting_structure": "a calculated one from the Alexandria database"}, "ground_state": {"method": "r²SCAN", "program": "dft", "energy_above_hull_meV_per_atom": 56, "band_gap_eV": 0.0, "band_gap_with_spin_orbit_eV": 0.0, "magnetic_order": "antiferromagnetic", "kind_of_order_is_decided_in_this_method": false}, "notes_on_the_results": {"notes": ["The remaining notes are on the crystal's structure and ground state.", "The magnetic order is undecided, since the lowest states are too close to rank with confidence."]}, "run_times": {"this_property": ["HSE06 single point with band energies, unfinished (24 atoms, 48 k-points, bands at 10 k-points, spin-polarised): 5.0 h on 16 vCPUs (Intel Xeon).", "HSE06 single point with band energies, unfinished, 2 runs (24 atoms, 48 k-points, bands at 10 k-points, spin-polarised): 10 h each on 32 vCPUs (Intel Xeon).", "PBEsol+U single point, 3 runs (24 atoms, 12 k-points, spin-polarised): 47 s to 4.0 min each on 4 vCPUs (Intel Xeon), summing to 5.7 min.", "PBEsol+U search for the lowest filling of the orbitals (24 atoms, 12 k-points, spin-polarised, light settings): 2.5 min on 4 vCPUs (Intel Xeon).", "HSE06 single point with band energies (24 atoms, 48 k-points, bands at 10 k-points, spin-polarised): 4.8 h on 32 vCPUs (Intel Xeon).", "HSE06 single point with band energies, with its SCF unconverged (24 atoms, 48 k-points, bands at 10 k-points, spin-polarised): 3.4 min on 32 vCPUs (Intel Xeon).", "Together these used 876 vCPU-hours."]}}